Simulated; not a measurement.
{"formula": "Ca2NiAu", "space_group": "Amm2", "property": "plasma frequency and Fermi velocity", "method": {"name": "r²SCAN", "program": "The DFT code and BoltzTraP2 26.3.1", "known_error": "In our tests on 28 metals, its plasma frequencies missed the measured ones by 13% in the median and were mostly too high, most of all in the magnets Fe and FeSn, at 1.7 and 2.6 times the measured."}, "notes": ["BoltzTraP2 interpolated the bands from 369 irreducible k-points. The sums over the Fermi surface are at 300 K, without spin–orbit coupling. The plasma frequency is Drude's, unscreened. All electrons are taken to have one mean free path λ, which isn't calculated. Correlations that make electrons heavier are left out."], "structure": {"cell": {"a": 4.262, "b": 4.127, "c": 10.695}, "sites": [["Ca", "2a", 0, 0, 0], ["Ca", "2b", 0.5, 0, 0.2863], ["Ni", "2a", 0, 0, 0.7074], ["Au", "2b", 0.5, 0, 0.5771]], "relaxed_in": "r²SCAN", "starting_structure": "a calculated one from the Alexandria database"}, "values": {"plasma_frequency_eV": 3.94, "rms_fermi_velocity_1e5_m_per_s": 6.05, "resistivity_times_mean_free_path_1e-16_ohm_m2": 19.9, "lowest_plasma_frequency_eV": 2.89, "highest_plasma_frequency_eV": 5.02, "resistivity_times_mean_free_path_along_best_axis_1e-16_ohm_m2": 12.5, "resistivity_times_mean_free_path_along_worst_axis_1e-16_ohm_m2": 37.3}, "ground_state": {"method": "r²SCAN", "program": "dft", "energy_above_hull_meV_per_atom": 74, "magnetic_order": "none"}, "notes_on_the_results": {"notes": ["The plasma frequency is 5.02 eV along a, 3.61 along b and 2.89 along c, with a root mean square of 3.94. On their own k-mesh, these sums have 0.38 states per eV and atom at the Fermi level.", "The resistivity times λ is 12.5 × 10⁻¹⁶ Ω m² along a, 22.6 along b and 37.3 along c, with a harmonic mean of 19.9."]}, "run_times": {"this_property": ["r²SCAN single point with band energies, 3 runs (4 atoms, 480 k-points): from 17 s (bands at 150 k-points) to 25 s (bands at 320 k-points) on 4 vCPUs (AMD EPYC), summing to 63 s.", "BoltzTraP2, band interpolation and Boltzmann transport, 2 runs (4 atoms, 2 bands): 5 s (369 irreducible k-points) and 6 s (150 irreducible k-points) on 4 vCPUs (Intel Xeon).", "Together these used 4.9 vCPU-minutes."]}}